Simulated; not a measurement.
{"property": "capture of carriers at a defect's level", "host": "α-Al₂O₃", "formula": "Al2O3", "space_group": "R-3c", "defect": "C on a site of Al next to a vacancy of O", "symbol": "C_Al–v_O", "level": "(+3/+2)", "method": "Every value is calculated by DFT, and not measured, in our plane-wave PAW DFT code. Each is under its method's name: the screened hybrid HSE06; DD-r²SCAN, which is r²SCAN with a share of 1/ε∞ = 0.322 of unscreened exact exchange; the middle-range hybrid HISS; or plain r²SCAN, whose gap is too narrow. The cell has 190 sites, on r²SCAN's lattice, with one mean-value k-point and smooth cutoffs centred on 510 eV (HSE06 and HISS) and 540 eV (DD-r²SCAN and r²SCAN). Each charge's start came from a search of many sites, shapes and spins in r²SCAN and HSE06, on an earlier build. HSE06 relaxed those starts. To find two states that a downhill path joins, one charge's structure is then given the other charge and relaxed. Each method relaxed both states at those spins, and followed each along the line through the minima, with closed shells kept unpolarised. Lower electronic states were searched for at both minima's structures, and not at the other points. The points take a looser SCF tolerance than the default, which moved a test's energy by under 0.2 meV. Where the carrier leaves its orbital on the defect, the difference of the two curves is extended as a straight line. Levels have Kumagai and Oba's correction (Phys. Rev. B 89, 195205), and count from that method's own band edges. The ions beyond the cell are added, as a second vibration that a point charge displaces, to the relaxation energies, Huang–Rhys factors, light, barriers and cross-sections. Cross-sections follow Alkauskas, Yan and Van de Walle (Phys. Rev. B 90, 075202), on each method's anharmonic curves. All take HSE06's electron–phonon coupling with the bands within 26 meV of the edge, uncorrected for the cell's charge, and a point charge's Sommerfeld factor at HSE06's harmonic mean mass. That analysis is by our own code. There is no spin–orbit coupling, dispersion term, vibrational entropy or narrowing of the gap by vibrations.", "lab_check": {"result": "This kind missed most of the marks that were set before it was compared with measurements. Only its levels passed. The figures are HSE06's, mostly for Si, Ge and GaN, and no gate oxide or silicon nitride was checked.", "levels": "Passed in HSE06 and DD-r²SCAN, and missed in the other two. 55 of 57 were found, and missed by 0.13 eV on average (10% of the gap), and by up to 0.67. DD-r²SCAN's missed by 0.13, HISS's by 0.18 and r²SCAN's by 0.28. Differences within a host missed by 0.14 eV, which is 90% of their mean size, though those over 0.2 eV had the right sign in 93% of pairs. The only three in oxides (Ga₂O₃ and ZnO) were all about 0.4 eV too shallow (34 to 71% of their depth). HSE06's gaps of GaN and AlN are 8% too narrow, and the other hybrids' 5 to 16% too wide. Oxides' gaps may be further off.", "relaxation_energies": "Missed. 20 were too large by 0.17 eV on average (53% of the measured mean), as an offset and not a factor, and the other hybrids' were larger still. In GaN about 0.07 eV of that comes from how the measured ones are defined. Changes within a host were good to 28%, and those over 0.1 eV had the right sign in 96% of pairs. Ten phonon energies were 37% too low, largely as they leave out the ions beyond the cell.", "light": "Missed. All 16 energies were too low, by 0.45 eV on average (17%; DD-r²SCAN's missed by 12% and HISS's by 11%) and by up to 1.3 in ZnO, though changes over 0.2 eV within a host all had the right sign. Ten widths in GaN were within 11% on average, but their order was unreliable.", "cross_sections": "Missed badly. 30 of 44 got a value. The 16 that release under three times their relaxation energy were off by a median factor of 10, and by up to 10⁵. The other 14 were off by a median factor of about 6,000, and by up to 10¹⁰ or more, nearly all too low, as were all 7 at attractive centres.", "barriers": "Missed. The cross-sections' own had a value for only 11, which missed by 0.02 eV on average, or as much as their size. Of the 16 classical barriers on the curves, 8 were under 0.1 eV, and the rest were 0.12 to 2.3 eV. So a high barrier or a small cross-section here doesn't show that the real capture is slow."}, "known_error": "A random sample, of 69 levels of 25 defects, was repeated in HSE06 in a cell about twice as large, at one k-point. In gaps over 2 eV the levels moved by 0.3% of the gap on average, the relaxation energies by 1.5% of their mean and the barriers by 5% of theirs. In narrower gaps those were 1.3%, 7% and 27%, the last mostly in a few cases. Cross-sections typically moved under twofold, but at worst by over 10⁵ (in Ge). By the later, fuller set of those repeats, about one in nine distances between the minima, and one in seven Huang–Rhys factors, moved by 10% or more. Searching 26 crossings in all coordinates changed their barriers by about 20% of their mean, and lowered 5 by over 0.1 eV. In a small cell, VASP's HSE06 repeated 172 sums of the two relaxation energies to 0.3% of their mean in the wider gaps, and to 0.5% in the narrower. In one more it ended in another electronic state, and was 55% higher. A barrier that rests on an extended curve is rough. Searching 61 defects again, with three times the random moves, found a lower state at 7 of their 183 stable charges (4%).", "definitions": "Q is the mass-weighted distance along the straight line from the higher charge's minimum (x = 0) to the lower's (x = 1). A charge's relaxation energy is its energy at the other's structure above its own minimum. Its phonon energy is from the cell's curvature along Q about that minimum, and its Huang–Rhys factor counts the phonons in its relaxation. A barrier on the curves is the least classical energy at which the two states meet, with the carrier at its band's edge. Tunnelling or a crossing off the line can make a real activation energy far lower, and a repulsive centre's field adds to it. Marcus's is (released − λ)²/4λ, for the mean relaxation energy λ, where the two are within twofold. A capture is inverted if it releases more than the final charge's relaxation energy. Light's energies are vertical ones, between the level and that band's edge. They're given where they lie in the gap and both charges keep the carrier on the defect, and don't show that it glows. A width is at half height, for a Gaussian. It takes one vibration along the line for all those in the cell, and so is narrower than they would give wherever soft and stiff ones both take part. A cross-section is for direct capture by many phonons alone, into one final structure, and is the coefficient over √(3kT/m), with the density-of-states mass. It leaves out capture through excited or hydrogen-like states, other vibrations, Auger capture and light, so a real one can be far larger. The carrier is taken to be in its band, though many oxides trap holes by themselves. A host's atom between the sites, with an empty site beside it, has sometimes just swung aside by about 1 Å, with its bonds whole. A small v is a vacancy.", "notes_with_values_in_HSE06_unless_they_name_another_method": ["Some of these results are doubtful; see the notes after them."], "band_gap_eV": {"HSE06": 8.11, "DD-r²SCAN": 10.15, "HISS": 9.45, "r²SCAN": 7.15}, "level_above_valence_band_eV": {"HSE06": 3.33, "DD-r²SCAN": 4.25, "HISS": 3.91, "r²SCAN": 2.35}, "distance_between_the_minima_u½Å": {"HSE06": 1.82, "DD-r²SCAN": 1.85, "HISS": 1.82, "r²SCAN": 1.8}, "longest_move_of_an_atom_Å": {"HSE06": 0.28, "DD-r²SCAN": 0.28, "HISS": 0.27, "r²SCAN": 0.28}, "part_of_each_relaxation_energy_from_ions_beyond_the_cell_eV": 0.39, "states": [{"charge": 3, "net_spin_μB": 0, "structure_in_HSE06": "One C lies 0.99 Å from a 6-fold site of Al, with 3 O at 1.26 to 1.32 Å. A 4-fold site of O is empty, 2.75 Å from the C.", "relaxation_energy_eV": {"HSE06": 2.34, "DD-r²SCAN": 2.56, "HISS": 2.55, "r²SCAN": 2.14}, "phonon_energy_meV": {"HSE06": 71, "DD-r²SCAN": 73, "HISS": 74, "r²SCAN": 70}, "Huang_Rhys_factor": {"HSE06": 31.0, "DD-r²SCAN": 33.0, "HISS": 33.0, "r²SCAN": 28.0}}, {"charge": 2, "net_spin_μB": 1, "structure_in_HSE06": "One C lies 0.72 Å from a 6-fold site of Al, with 3 O at 1.35 to 1.42 Å. A 4-fold site of O is empty, 2.47 Å from the C.", "relaxation_energy_eV": {"HSE06": 2.23, "DD-r²SCAN": 2.55, "HISS": 2.51, "r²SCAN": 2.17}, "phonon_energy_meV": {"HSE06": 78, "DD-r²SCAN": 80, "HISS": 80, "r²SCAN": 77}, "Huang_Rhys_factor": {"HSE06": 27.0, "DD-r²SCAN": 31.0, "HISS": 30.0, "r²SCAN": 27.0}}], "electron_capture": {"reaction": "C_Al–v_O(+3) + e⁻ → C_Al–v_O(+2)", "centre": "attractive", "energy_released_eV": {"HSE06": 4.78, "DD-r²SCAN": 5.9, "HISS": 5.54, "r²SCAN": 4.8}, "barrier_rests_on_an_extended_curve_in": "HSE06, DD-r²SCAN, HISS and r²SCAN", "barrier_on_the_curves_eV": {"HSE06": "0.5 to 1.6, by where the extension begins", "r²SCAN": "0.6 to 1.6, by where the extension begins"}, "Marcus's_barrier_eV": {"HSE06": 0.68, "DD-r²SCAN": 1.09, "HISS": 0.9, "r²SCAN": 0.82}, "emitted_light_eV": {"HSE06": 2.55, "DD-r²SCAN": 3.35, "HISS": 3.03, "r²SCAN": 2.63}, "its_width_at_0_K_eV": {"HISS": 0.91}, "absorbed_light_that_frees_the_carrier_eV": {"HSE06": 7.13, "DD-r²SCAN": 8.46, "HISS": 8.09, "r²SCAN": 6.94}, "doubts_on_the_cross_section": "An attractive centre often captures much faster through its hydrogen-like states.", "direct_multiphonon_cross_section_at_300_K_cm²": {"DD-r²SCAN": 4.2e-22, "HISS": 1.2e-22}, "its_range_among_the_hybrids_in_decades": 0.5, "in_HSE06": {"coupling_eV_per_u½Å": 0.018, "coupling_taken_at": "C_Al–v_O(+2)", "Sommerfeld_factor_at_300_K": 30.0}}, "hole_capture": {"reaction": "C_Al–v_O(+2) + h⁺ → C_Al–v_O(+3)", "centre": "repulsive", "energy_released_eV": {"HSE06": 3.33, "DD-r²SCAN": 4.25, "HISS": 3.91, "r²SCAN": 2.35}, "barrier_on_the_curves_eV": {"r²SCAN": 0.01}, "Marcus's_barrier_eV": {"HSE06": 0.12, "DD-r²SCAN": 0.28, "HISS": 0.19, "r²SCAN": 0.0}, "emitted_light_eV": {"HSE06": 0.99, "DD-r²SCAN": 1.69, "HISS": 1.36, "r²SCAN": 0.21}, "its_width_at_0_K_eV": {"DD-r²SCAN": 0.98, "HISS": 1.0}, "absorbed_light_that_frees_the_carrier_eV": {"HSE06": 5.56, "DD-r²SCAN": 6.8, "HISS": 6.42, "r²SCAN": 4.52}, "doubts_on_the_cross_section": "A point charge overstates the repulsion of so heavy or weakly screened a carrier.", "direct_multiphonon_cross_section_at_300_K_cm²": {"HSE06": 3.2e-22, "DD-r²SCAN": 1.2e-23, "HISS": 9.2e-23}, "its_range_among_the_hybrids_in_decades": 1.4, "in_HSE06": {"coupling_eV_per_u½Å": 0.062, "coupling_taken_at": "C_Al–v_O(+2)", "Sommerfeld_factor_at_300_K": 5.9e-06, "coefficient_at_300_K_cm³_per_s": 2.6e-15, "cross_section_cm²": {"150 K": 7.2e-24, "450 K": 2.4e-21}, "its_activation_energy_near_300_K_eV": 0.13}}, "agreement_between_methods": {"the_level_lies": {"in the gap's lower half": "HSE06, DD-r²SCAN, HISS and r²SCAN"}, "the_lower_barrier_on_the_curves_is": {"the hole's": "DD-r²SCAN and HISS"}, "the_electron's_capture_is": {"inverted": "HSE06, DD-r²SCAN, HISS and r²SCAN"}, "the_hole's_capture_is": {"inverted": "HSE06, DD-r²SCAN, HISS and r²SCAN"}, "range_of_λ_among_the_hybrids_as_percent_of_its_mean": 11}, "atoms_in_HSE06": {"orbital_that_takes_the_carrier": "By Löwdin's projections at x = 0.5 and one k-point, which can make like atoms differ, it has 57% on C1 (mostly p), 10% on O1 (mostly p), 10% on O2 (mostly p) and 7% on O3 (mostly p), and 1% on the half of the atoms that is furthest from the defect.", "bonds_and_near_distances_that_change_most_Å_from_+3_to_+2": ["Al3–C1 3.766 → 3.518", "Al2–C1 4.350 → 4.109", "Al1–C1 4.142 → 3.914", "Al7–O2 2.284 → 2.077", "Al8–O2 2.253 → 2.058", "Al5–O1 2.059 → 1.905", "O3–Al6 2.243 → 2.122", "O2–C1 1.274 → 1.392", "O3–C1 1.318 → 1.424"], "shortest_distances_between_a_vacancy's_neighbours_Å": ["Al–Al 2.93 → 2.92 (2.65 in the perfect crystal)", "Al–Al 3.09 → 3.08 (2.79 in the perfect crystal)", "Al–C 3.77 → 3.52 (2.79 in the perfect crystal)", "Al–Al 3.93 → 3.93 (3.50 in the perfect crystal)", "Al–C 4.14 → 3.91 (3.22 in the perfect crystal)", "Al–C 4.35 → 4.11 (3.50 in the perfect crystal)"], "columns": "atom | place at x = 0, in Å from the defect's middle | move to x = 1, in Å | moments at x = 0 and 1, in μB | Bader charges likewise", "nearest_atoms": ["C1 | -0.74 1.10 -0.37 | 0.16 -0.23 0.02 | 0.00 0.57 | 2.40 1.66", "O1 | -1.62 0.39 0.20 | -0.07 0.03 0.07 | 0.00 0.10 | -1.43 -1.45", "O2 | 0.29 1.58 0.20 | 0.03 0.12 0.11 | 0.00 0.09 | -1.41 -1.45", "O3 | -0.95 1.58 -1.58 | 0.06 -0.06 0.00 | 0.00 0.06 | -1.44 -1.45", "Al1 | -0.32 -2.65 1.35 | 0.00 0.00 0.00 | 0.00 0.00 | 2.57 2.57", "Al2 | 2.32 -1.11 1.79 | 0.00 0.01 0.00 | 0.00 0.00 | 2.57 2.57", "Al3 | 2.27 -1.04 -1.13 | 0.00 0.00 0.00 | 0.00 0.01 | 2.58 2.58", "Al4 | -0.14 3.26 -0.97 | -0.03 -0.09 0.03 | 0.00 0.01 | 2.58 2.59", "O4 | -1.65 3.10 0.42 | -0.02 0.01 -0.01 | 0.00 0.00 | -1.71 -1.72", "O5 | 2.81 -2.28 0.38 | 0.01 -0.01 0.00 | 0.00 0.00 | -1.72 -1.72", "O6 | 2.81 0.13 0.34 | -0.01 -0.01 0.00 | 0.00 0.00 | -1.72 -1.72", "Al5 | -2.64 1.79 1.32 | 0.03 -0.03 -0.05 | 0.00 0.01 | 2.59 2.59", "Al6 | -0.11 0.15 -3.09 | -0.01 0.03 0.06 | 0.00 0.01 | 2.59 2.59", "Al7 | -0.25 3.12 1.80 | 0.00 -0.04 -0.05 | 0.00 0.01 | 2.58 2.59", "Al8 | 2.27 1.61 1.28 | -0.10 0.00 -0.06 | 0.00 0.01 | 2.59 2.59"]}, "curves_in_HSE06": {"columns": "x | Q in u½Å | the cell's energy in eV above its own minimum, of C_Al–v_O(+3) | of C_Al–v_O(+2). Brackets mark a point that the curve leaves out, as one charge's electrons are changing their state there or before it, and a dash one that wasn't obtained.", "points": ["-1.15 | -2.10 | 2.600 | –", "-0.84 | -1.53 | 1.398 | –", "-0.55 | -1.00 | 0.597 | –", "-0.26 | -0.48 | 0.138 | (2.292)", "0.00 | 0.00 | 0.000 | (1.833)", "0.25 | 0.45 | 0.127 | 1.190", "0.50 | 0.91 | 0.504 | 0.563", "0.75 | 1.36 | 1.121 | 0.146", "1.00 | 1.82 | 1.948 | 0.000", "1.25 | 2.26 | 2.927 | 0.147", "1.50 | 2.72 | 4.062 | 0.597", "1.77 | 3.21 | 5.372 | 1.387", "2.06 | 3.74 | (6.881) | 2.574"]}, "host_crystal": {"primitive_cell_Å": ["-4.7596 0.0000 0.0000", "2.3798 -4.1219 0.0000", "-2.3798 1.3740 4.3321"], "supercell_matrix": [[-2, -3, -1], [0, 2, -1], [3, 0, -1]], "nearest_image_Å": 12.7, "means_over_directions_in_r²SCAN": {"optical_permittivity": 3.1, "static_permittivity": 10.1, "mean_longitudinal_optical_phonon_meV": 108}, "masses_of_one_band_and_valley_in_HSE06": {"electron": {"density_of_states": 0.38, "harmonic_mean": 0.38}, "hole": {"density_of_states": 2.1, "harmonic_mean": 0.9}}}, "notes_on_the_results": {"notes_with_values_in_HSE06_unless_they_name_another_method": ["This C_Al–v_O(+3) lies 0.24 eV above the lowest that was found at that charge, and so is metastable. The level between the two charges' lowest states is at 3.57 eV from the valence band's edge.", "C_Al–v_O(+2) is never the lowest charge (a negative U), by at least 0.43 eV: +3 and +1 are equal at 3.14 eV from the valence band's edge.", "In HSE06 and r²SCAN the range of the electron's barrier includes an extension from a point at which two orbitals seem to mix, which tends to be too high.", "In HSE06, DD-r²SCAN and r²SCAN the carrier changes its orbital on the defect between the minima. The curves keep to one orbital, so barriers beyond that change are less sure."]}, "run_times": ["HSE06 relaxation and search for lower electronic states in our DFT code, 4 runs (189 atoms): 17 to 23 s each on one H100.", "HSE06 in our DFT code: both charges' relaxations, the points of both curves, and the searches for lower electronic states (189 atoms): 138 s on one H100.", "HSE06 relaxation of the perfect supercell, and band edges in the primitive cell, in our DFT code (190 atoms): 22 s on one H200.", "HSE06 electron–phonon couplings with the band edges in our DFT code (189 atoms): 110 s on one H100.", "DD-r²SCAN in our DFT code: both charges' relaxations, the points of both curves, and the searches for lower electronic states (189 atoms): 201 s on one H100.", "DD-r²SCAN relaxation of the perfect supercell, and band edges in the primitive cell, in our DFT code (190 atoms): 14 s on one H200.", "HISS in our DFT code: both charges' relaxations, the points of both curves, and the searches for lower electronic states (189 atoms): 214 s on one H100.", "HISS relaxation of the perfect supercell, and band edges in the primitive cell, in our DFT code (190 atoms): 28 s on one H200.", "r²SCAN in our DFT code: both charges' relaxations, the points of both curves, and the searches for lower electronic states (189 atoms): 547 s on 32 vCPUs (Intel Xeon 6975P-C).", "r²SCAN relaxation of the perfect supercell, and band edges in the primitive cell, in our DFT code (190 atoms): 12 s on 32 vCPUs (AMD EPYC)."]}